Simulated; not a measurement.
{"formula": "CdSiAsP", "space_group": "I2_12_12_1", "property": "point defect", "of": {"defect": "C on As's site"}, "method": {"name": "r²SCAN supercell at one k-point, searched from several starting structures in PBEsol, corrected for its size, and set against HSE06's band edges", "program": "VASP 6.6.1, with our DFT code for the band edges and the permittivity, and pydefect 0.10.1 for the correction", "known_error": "Twenty-four acceptors' levels were 0.26 eV from measured ones on average, and mostly too deep; formation energies were 0.5 eV off for Schottky and Frenkel pairs, nearly all in halides, and a like calculation of neutral oxygen vacancies was 0.8 eV off."}, "notes": ["Charges from +1 to −1 were calculated, in a supercell of 48 atoms whose images lie 10.7 Å apart. There, at one mean-value k-point, away from Γ, VASP relaxed seven defect structures with PBEsol, and then, with r²SCAN, the best at each charge that the defect held. A relaxation stops, often at its first step in the second functional, once it is predicted to gain under 4 meV more in the first or 8 meV in the second, and that gain is counted. One that runs out of steps may have up to 50 meV left. The size correction (after Kumagai and Oba) uses a static permittivity of 12.6 to 13.2 by axis.", "Only the nearest neighbours are listed, so longer bonds may be left out.", "The remaining notes are on the crystal's structure and ground state.", "The gap in r²SCAN is typically 20 to 30% too narrow, by our tests."], "caution": "Some of these results are doubtful; see the notes after them.", "structure": {"cell": {"a": 5.766, "b": 5.846, "c": 10.705}, "sites": [["Cd", "4c", 0, 0.25, 0.1173], ["Si", "4c", 0, 0.25, 0.6208], ["As", "4a", 0.2884, 0, 0.25], ["P", "4b", 0.25, 0.5485, 0]], "relaxed_in": "r²SCAN", "starting_structure": "a calculated one, made by putting other elements into a structure from the Materials Project or the Crystallography Open Database and relaxing it with the learned potential PET-OMat"}, "values": {"host_band_gap_eV": 1.85, "stable_charges": [-1], "further_charges_may_be_stable": true, "transition_levels": [], "formation_energy_with_fermi_level_at_valence_band_top_eV": {"-1": 2.9}, "formation_energy_with_fermi_level_in_mid_gap_eV": 1.98, "growth_for_these_energies": {"favours_the_defect": "most", "chemical_potentials_from_elements_at_0_K_eV": {"C": -0.23, "As": -0.11}, "in_equilibrium_with": ["the phases into which the crystal would decompose, in its place", "solid CdSiP₂ from the Materials Project", "solid Cd₃As₂ from the Materials Project", "solid CdAs₂ from the Materials Project", "solid SiC from the Materials Project"]}}, "ground_state": {"method": "r²SCAN", "program": "our DFT code", "energy_above_hull_meV_per_atom": 6, "magnetic_order": "none"}, "notes_on_the_results": {"notes": ["Aligned by the mean electrostatic potential, HSE06's valence-band top lies 0.25 eV below r²SCAN's, and its conduction-band bottom 0.10 eV above r²SCAN's, whose gap is 1.49 eV with the supercell's settings. Unless it is said below, a deep level stays put while those edges move, so its depth changes by that edge's shift.", "At a charge of −1, it has 2 Si at 1.85 Å and 2 Cd at 2.31 Å, where As had 2 Si at 2.35 Å and 2 Cd at 2.63 Å. At a charge of +1, it has 2 Si at 1.80 to 1.83 Å and 2 Cd at 2.31 Å, where As had 2 Si at 2.35 Å and 2 Cd at 2.63 Å, and 2 P atoms have moved 0.7 Å off their sites.", "These energies put the crystal 6 meV per atom above its competing phases of other formulas, which is within the functional's error, so it is taken as level with them, which narrows the chemical potentials' range or fixes them.", "At a charge of +1, but for the move of the valence-band top to HSE06's, holes are bound hardly more deeply than in the perfect crystal, if at all, and may lie on the host. So that charge isn't counted. Whether a charge more positive than −1 is stable isn't known, since that turns on an energy that this method can't give.", "These numbers aren't settled, and are only for information. With the Fermi level at the valence-band top, the formation energy came out at 2.58 eV at a charge of +1. Counted from the valence-band top, the runs put the level (+1/−1) at 0.16 eV."]}, "run_times": {"this_property": ["Our DFT code, r²SCAN single point (8 atoms, 72 k-points): 8 s on 4 vCPUs (AMD EPYC).", "Our DFT code, HSE06 single point with band energies (8 atoms, 75 k-points, bands at 5 k-points): 75 s on 16 vCPUs (AMD EPYC).", "Our DFT code, r²SCAN single point with band energies (8 atoms, 5×5×5 k-mesh, bands at 4 k-points): 13 s on 4 vCPUs (AMD EPYC).", "Our DFT code, r²SCAN DFPT Γ-point phonons, permittivity and Born charges with their ground state (8 atoms, 128 k-points, further k-points of its own for the field's response): 43 s on 16 vCPUs (AMD EPYC).", "pydefect, finite-size charge corrections, 6 runs: 2 to 3 s each on 4 vCPUs (AMD EPYC), summing to 15 s.", "Its runs, timed or not, include those on the perfect crystal, and any on an element, but not those behind its hull of competing phases."]}}